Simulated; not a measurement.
{"formula": "La2FeCo3", "space_group": "Cmcm", "property": "magnetic ground state among collinear orders", "method": {"name": "r²SCAN", "program": "dft", "known_error": "On metals of V to Ni other than oxides and halides in our tests, it told rightly whether a magnet has a net moment or is an antiferromagnet in 82 of 96, made strong magnets' net moments 14% too large on average, and gave moments to 13 of 22 that have no magnetic order. Its competing phases and elements may have used any of our builds. Put on one zero, their energies agreed within 0.13 meV per atom in nine of ten, but about one magnetic run in fifty ended in another state."}, "notes": ["The moments are spins alone, and a site's is that within a sphere whose radius is about 0.4 of its atom's shortest bond.", "A label such as Co1 counts that element's sites, in the structure's order.", "r²SCAN puts the magnetic metals Cr, Fe and Co too low in energy beside many of their compounds, so one that has been made can seem unstable, most of all where that element is among its competing phases.", "Plain r²SCAN's moments in the antiferromagnetic metals that we tested were about right where the measured ones are large, but 1 to 2 μB too high where those are about 2 μB or less. Plain r²SCAN also gives moments, small or large, to many metals that have no magnetic order."], "caution": "Some of these results are doubtful; see the notes after them.", "structure": {"cell": {"a": 5.205, "b": 9.893, "c": 8.165}, "sites": [["La", "8f", 0, 0.3338, 0.0559], ["Fe", "4a", 0, 0, 0], ["Co", "4c", 0, 0.8405, 0.25], ["Co", "8g", 0.2301, 0.0789, 0.25]], "relaxed_in": "r²SCAN", "starting_structure": "a guess, made by putting other elements into a known structure and scaling its cell"}, "values": {"magnetic_order": "antiferromagnetic", "kind_of_order_is_decided_in_this_method": true, "net_moment_μB_per_formula_unit": 0.0, "site_moments_μB": {"La": [0.13, -0.13], "Co1": [1.45, -1.45], "Co2": [1.7, -1.7], "Fe": [2.88, -2.88]}, "list_of_orders": [{"order": "the ground state's order (spins opposed in none of the Co–Co pairs at 2.46 Å, none of the Co–Fe pairs at 2.47 Å, 2/3 of the Co–Co pairs at 3.10 Å and none of the Fe–Fe pairs at 4.05 Å)", "energy_meV_per_magnetic_atom": -19.4}, {"order": "parallel spins", "energy_meV_per_magnetic_atom": 0}, {"order": "spins opposed in 2/3 of the Co–Co pairs at 2.46 Å, 1/3 of the Co–Fe pairs at 2.47 Å, none of the Co–Co pairs at 3.10 Å and none of the Fe–Fe pairs at 4.05 Å", "energy_meV_per_magnetic_atom": 44}]}, "ground_state": {"method": "r²SCAN", "program": "dft", "energy_above_hull_meV_per_atom": 204}, "notes_on_the_results": {"notes": ["By their coarse meshes of k-points, the list's energies can be several meV off.", "The crystal's relaxation began in space group P6_3/mmc with 12 atoms in the primitive cell, and didn't keep that symmetry.", "Spins are parallel out to 2.81 Å, and opposed in all of the Co1–Co2 pairs at 2.95 Å and in none of the Fe–Fe pairs at 4.08 Å.", "This is the lowest state found from 25 collinear starts. The list's distances and energies, per Co or Fe atom, are from rougher runs with fewer k-points, on the structure to which parallel spins first relaxed. With the two compared states relaxed and with the full k-points, this state lies 45 meV per Co or Fe atom below parallel spins. The list leaves out further states, from +85 up.", "This order ends lower than in the list, after a relaxation that strains the crystal by up to 6.7% and shifts atoms by up to 0.11 Å.", "Parallel spins gain 12.3 meV per Co or Fe atom by a distortion that changes the crystal's symmetry, to which an opposed order led, and the comparison allows for that."]}}